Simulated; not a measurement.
{"formula": "C6H4S4", "space_group": "P2_1/c", "property": "electric field gradients and quadrupole couplings", "method": {"name": "r²SCAN+rVV10", "program": "dft", "known_error": "In our tests on 74 crystals, 83 quadrupole couplings of various elements lay typically 10% from the measured ones, and within 25% four times in five, though small ones can be far off."}, "notes": ["The gradients are for atoms at rest. Vzz is the tensor's principal value of largest size. A coupling is the size of eQVzz/h, for the isotope's tabulated quadrupole moment Q (Stone, IAEA, INDC(NDS)-0833, 2021). A site's number counts its element's sites in the structure's order.", "Our tests had no ²H. Where water or a CH₃, NH₃ or NH₄ group turns, a measured coupling is an average, and can be far smaller."], "caution": "Some of these results are doubtful; see the notes after them.", "structure": {"cell": {"a": 13.692, "b": 3.867, "c": 17.972, "beta": 127.54}, "sites": [["C", "4e", 0.0015, 0.0752, 0.4667], ["C", "4e", 0.0553, 0.668, 0.6872], ["C", "4e", 0.0675, 0.1441, 0.8739], ["C", "4e", 0.4211, 0.1683, 0.3053], ["C", "4e", 0.456, 0.6455, 0.1402], ["C", "4e", 0.4962, 0.4244, 0.4644], ["H", "4e", 0.1104, 0.5762, 0.759], ["H", "4e", 0.1256, 0.0338, 0.8582], ["H", "4e", 0.359, 0.0782, 0.2335], ["H", "4e", 0.4045, 0.5368, 0.1622], ["S", "4e", 0.1324, 0.6532, 0.1475], ["S", "4e", 0.1388, 0.2085, 0.4876], ["S", "4e", 0.3552, 0.1567, 0.8544], ["S", "4e", 0.3734, 0.7079, 0.5253]], "relaxed_in": "r²SCAN+rVV10", "starting_structure": "a measured one from the Crystallography Open Database"}, "values": {"sites": {"C1": {"Vzz_1e21_V_per_m2": 2.64, "asymmetry": 0.29}, "C2": {"Vzz_1e21_V_per_m2": -2.08, "asymmetry": 0.39}, "C3": {"Vzz_1e21_V_per_m2": -2.09, "asymmetry": 0.35}, "C4": {"Vzz_1e21_V_per_m2": -2.1, "asymmetry": 0.4}, "C5": {"Vzz_1e21_V_per_m2": -2.1, "asymmetry": 0.32}, "C6": {"Vzz_1e21_V_per_m2": 2.64, "asymmetry": 0.3}, "H1": {"Vzz_1e21_V_per_m2": 2.91, "asymmetry": 0.07, "isotope": "2H", "quadrupole_coupling_size_MHz": 0.201, "highest_NQR_line_MHz": 0.154}, "H2": {"Vzz_1e21_V_per_m2": 2.95, "asymmetry": 0.08, "isotope": "2H", "quadrupole_coupling_size_MHz": 0.204, "highest_NQR_line_MHz": 0.157}, "H3": {"Vzz_1e21_V_per_m2": 2.89, "asymmetry": 0.08, "isotope": "2H", "quadrupole_coupling_size_MHz": 0.2, "highest_NQR_line_MHz": 0.154}, "H4": {"Vzz_1e21_V_per_m2": 2.93, "asymmetry": 0.08, "isotope": "2H", "quadrupole_coupling_size_MHz": 0.203, "highest_NQR_line_MHz": 0.156}, "S1": {"Vzz_1e21_V_per_m2": -20.9, "asymmetry": 0.92, "Vzz_axis": "at 89° to its shortest bond (to C)", "isotope": "33S", "quadrupole_coupling_size_MHz": 35.1, "highest_NQR_line_MHz": 19.9}, "S2": {"Vzz_1e21_V_per_m2": -21.0, "asymmetry": 0.92, "Vzz_axis": "at 90° to its shortest bond (to C)", "isotope": "33S", "quadrupole_coupling_size_MHz": 35.3, "highest_NQR_line_MHz": 20.0}, "S3": {"Vzz_1e21_V_per_m2": -21.0, "asymmetry": 0.92, "Vzz_axis": "at 89° to its shortest bond (to C)", "isotope": "33S", "quadrupole_coupling_size_MHz": 35.3, "highest_NQR_line_MHz": 19.9}, "S4": {"Vzz_1e21_V_per_m2": -20.9, "asymmetry": 0.94, "Vzz_axis": "at 90° to its shortest bond (to C)", "isotope": "33S", "quadrupole_coupling_size_MHz": 35.0, "highest_NQR_line_MHz": 19.9}}}, "ground_state": {"method": "r²SCAN+rVV10", "program": "dft", "energy_above_hull_meV_per_atom": 290, "magnetic_order": "none"}, "notes_on_the_results": {"notes": ["By Löwdin's projections, S1's p orbital along the axis of Vzz holds 1.74 electrons, and the two across it 1.14 each on average; S2's p orbital along the axis of Vzz holds 1.74 electrons, and the two across it 1.14 each on average; S3's p orbital along the axis of Vzz holds 1.75 electrons, and the two across it 1.15 each on average. These counts move charge from anions to cations, so they compare only between sites with like neighbours, and to about 0.03 electron. In our tests such counts followed large changes of a gradient, but not always those of about 10%.", "Where the asymmetry is near 1, Vzz's sign and axis say little.", "The remaining notes are on the crystal's structure and ground state.", "In our tests on crystals of molecules, so narrow a gap in r²SCAN+rVV10 was typically 25 to 40% narrower than HSE06's, which may itself be too narrow."]}, "run_times": {"this_property": ["r²SCAN+rVV10 single point with electric field gradients (56 atoms, 60 k-points): 22 s on 16 vCPUs (Intel Xeon).", "r²SCAN+rVV10 single point (56 atoms, 60 k-points): 36 s on 16 vCPUs (Intel Xeon).", "Together these used 15 vCPU-minutes."]}}